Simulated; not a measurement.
{"material": "amorphous SiO₂/largely crystalline HfO₂ with an oxide layer of 75% Ag and 25% Be", "family": "dipole layers between amorphous silica and largely crystalline hafnia", "design": {"dopant": "Be", "codopant": "Ag", "share": 75}, "added_cations_1e14_per_cm2": {"Ag": 5.44, "Be": 1.81}, "method": "Learned potentials made this structure. NEP89 quenched the two films, and PET-MAD relaxed them, and then, with every mass set to 25 u, melted the middle of the stack at 5000 K, held it at 3200 K for 4.5 ps, cooled it to 1400 K in 9 ps and then to 100 K, and relaxed it. r²SCAN at 500 eV (PAW, Γ point, dipole correction) then relaxed it for up to 12 steps, towards 0.12 eV/Å. Atoms tagged 0 stayed where the potentials put them, and those tagged 2 moved as one body. The undoped stacks' and crystalline oxides' values were calculated beforehand in the DFT code, with the same PAW files. A threshold shift is the vacuum step of a blank, which is the same stack with a layer of HfO₂, less this stack's.", "check_against_measurements": "This method missed its check: for six elements, differences between mean shifts were 0.32 V off, where 0.25 was allowed and predicting no change gives 0.44. That supports a large change's direction, and not its size. The other quantities are unchecked. No measured shift was compared for Ag. No measured shift was compared for Be.", "limits": "There is no silicon channel, gate metal or fixed charge, and the layer was put at the interface by hand. The potentials have no explicit long-range electrostatics. PET-MAD's energies favour large dipoles more than r²SCAN's do, so it probably exaggerates differences between layers. The slab's free faces can set its gap. The melt's height is fixed by an assumed volume for each oxide, which the added thickness mostly repeats.", "note": "This is one small glass. Its step scatters from glass to glass by 0.6 to 1.2 V, depending on the layer, so only the mean of many is a prediction. A state's shares are as the DFT code divides it among the atoms, and another division would give other shares.", "zero_of_the_shifts": "The blank only adds HfO₂ to HfO₂, which should shift nothing, yet its vacuum step lies 0.26 ± 0.05 V from that of the stack with no layer, for an unknown cause. So the zero of these shifts is unsure by about that much, and those from the blank were mostly more negative than the measured ones.", "threshold_shift_of_all_cells_V": {"mean": -0.872, "standard_error": 0.078, "cells": 122, "mean_from_the_stack_with_no_layer": -0.612}, "r2SCAN": {"vacuum_step_hafnia_less_silica_eV": -1.156, "slab_gap_eV": 2.549, "highest_filled_state_shares": {"O": 0.42, "Si": 0.0, "Hf": 0.02, "Ag": 0.55, "Be": 0.0}, "lowest_empty_state_shares": {"O": 0.37, "Si": 0.01, "Hf": 0.06, "Ag": 0.56, "Be": 0.0}, "threshold_shift_V": 0.065, "largest_force_left_eV_per_angstrom": 0.28, "dopants": {"Ag": {"effective_coordination_number": 2.54, "oxygen_bond_angstrom": 2.202, "share_of_its_oxygens_on_Si": 0.25, "share_of_its_oxygens_on_Hf": 0.75}, "Be": {"effective_coordination_number": 3.48, "oxygen_bond_angstrom": 1.615, "share_of_its_oxygens_on_Si": 0.0, "share_of_its_oxygens_on_Hf": 1.0}}, "Si_O_Si_bridges": 46, "oxygens_on_one_Si": 4, "O_O_bonds": 0}, "structure_from_the_learned_potentials": {"cell_angstrom": [10.5, 10.5, 29.0], "elements": "O O O Si O O Si Si O O O O O O Si O O Si Si O O O Si O O Si Si Si Si O O O Si Si O O O O O O O O O Si O Si O O O O O O Si Si Si O Si O Si O Si O O Si O Si Si O O O O O O O Hf Hf O O O Hf O O O Hf O Hf Hf O O O O Hf O Hf O O Hf O Hf O Hf O O Hf O Hf O O O O O O Hf O O O O Hf Hf Hf O O O O O Hf O Hf O O O Hf Hf Hf O O Hf O Hf O O O O O Ag O O Ag O Ag O Ag Ag Ag O Be Be", "tags": "0101010001001100011110011111000000101000011100110011001110000000111100112121111221111222211111112111122221221222211122112221111212112112212211211111111111111", "positions_angstrom": [[1.491, 1.993, 9.039], [2.55, 3.675, 10.749], [9.067, 2.102, 5.533], [5.207, 10.1, 13.44], [9.126, 8.83, 7.691], [2.669, 5.78, 12.327], [10.117, 4.784, 8.415], [3.852, 3.66, 6.702], [1.049, 8.034, 7.757], [4.237, 9.196, 10.457], [8.272, 7.332, 5.69], [5.706, 0.946, 8.26], [7.553, 2.105, 9.957], [0.213, 10.15, 9.18], [5.2, 6.271, 7.316], [8.322, 10.027, 5.495], [3.523, 3.583, 8.262], [0.824, 0.865, 10.003], [2.108, 4.248, 12.203], [0.478, 4.395, 12.357], [8.706, 8.727, 11.844], [2.605, 4.09, 5.79], [10.39, 8.672, 8.693], [1.913, 0.163, 10.996], [8.856, 6.058, 11.743], [8.615, 2.013, 11.174], [7.545, 9.8, 11.545], [9.627, 4.645, 11.534], [1.323, 4.971, 6.164], [8.034, 4.657, 5.887], [4.728, 7.453, 6.311], [4.507, 6.543, 8.764], [7.152, 0.854, 9.011], [3.943, 8.838, 6.606], [2.508, 7.366, 10.281], [4.949, 4.838, 6.612], [10.069, 4.611, 9.983], [9.481, 3.463, 7.711], [6.614, 1.457, 5.814], [8.233, 0.871, 7.792], [0.058, 4.29, 5.425], [7.257, 10.026, 9.962], [2.642, 3.46, 13.47], [3.776, 7.93, 9.448], [1.112, 4.947, 7.792], [1.286, 8.006, 6.145], [10.128, 1.599, 10.807], [3.863, 1.481, 10.073], [4.82, 10.1, 6.18], [6.773, 6.34, 7.578], [8.61, 3.437, 11.913], [9.939, 7.659, 9.841], [9.26, 3.594, 6.094], [5.319, 1.043, 6.67], [2.911, 2.709, 9.5], [4.659, 8.921, 14.417], [3.558, 0.118, 10.958], [9.29, 6.03, 7.775], [9.034, 8.709, 6.066], [0.013, 8.662, 5.417], [8.076, 6.075, 6.694], [2.578, 8.879, 5.756], [1.52, 6.485, 5.667], [8.101, 0.973, 6.169], [6.282, 9.387, 12.418], [2.119, 7.234, 11.859], [9.598, 7.465, 11.396], [2.651, 8.342, 12.868], [3.565, 8.89, 8.185], [4.25, 2.17, 6.274], [4.072, 0.305, 12.485], [8.067, 0.778, 12.102], [6.967, 5.469, 22.877], [7.365, 7.665, 15.599], [4.255, 5.706, 22.977], [4.874, 9.155, 19.284], [1.089, 1.945, 17.24], [0.385, 1.973, 20.883], [4.535, 4.589, 18.639], [4.372, 1.803, 23.016], [8.279, 0.354, 23.019], [2.464, 5.313, 17.356], [7.193, 4.037, 19.581], [1.977, 0.064, 17.687], [8.742, 9.946, 16.036], [7.037, 7.396, 22.19], [1.473, 3.662, 21.408], [5.334, 7.419, 23.41], [0.053, 3.586, 22.996], [5.246, 5.983, 16.65], [1.148, 10.397, 19.563], [9.263, 7.88, 16.387], [2.131, 10.383, 15.594], [2.003, 8.592, 14.742], [9.216, 0.531, 18.619], [3.157, 8.93, 18.198], [9.63, 9.176, 22.812], [2.464, 3.971, 19.74], [6.234, 5.687, 18.437], [8.462, 8.609, 18.218], [7.504, 10.386, 17.587], [8.096, 8.154, 23.583], [8.382, 6.279, 21.046], [9.245, 5.206, 22.571], [5.762, 2.052, 21.583], [8.662, 2.458, 18.951], [2.786, 2.212, 21.935], [4.966, 5.493, 21.162], [7.47, 1.947, 17.432], [2.401, 5.118, 22.414], [3.05, 0.095, 23.176], [8.554, 9.109, 21.102], [6.457, 3.974, 21.429], [8.064, 5.982, 17.82], [3.533, 9.696, 20.826], [0.138, 8.022, 14.931], [10.328, 6.866, 23.056], [4.245, 9.032, 22.646], [5.473, 7.894, 15.932], [2.464, 3.193, 17.877], [4.702, 3.753, 23.491], [5.563, 0.113, 23.137], [8.09, 3.393, 22.475], [3.799, 3.537, 16.384], [2.698, 6.569, 19.843], [9.961, 9.261, 19.403], [5.65, 7.367, 19.127], [9.457, 1.898, 22.353], [5.701, 9.378, 17.233], [0.278, 0.448, 22.964], [2.917, 7.474, 16.037], [9.576, 5.793, 19.096], [6.899, 0.213, 21.511], [1.899, 7.189, 18.008], [0.548, 8.959, 17.536], [2.948, 7.446, 22.872], [1.759, 0.316, 21.443], [3.349, 1.399, 18.372], [1.365, 6.923, 21.665], [5.87, 8.867, 21.243], [8.228, 1.613, 20.724], [0.12, 5.206, 20.996], [0.907, 8.892, 21.779], [0.016, 6.472, 17.391], [10.221, 1.077, 15.867], [0.523, 7.325, 12.09], [5.941, 0.733, 14.293], [5.394, 2.185, 18.103], [0.309, 7.406, 19.725], [8.201, 0.384, 14.261], [9.972, 3.891, 18.721], [4.923, 2.193, 15.306], [2.376, 5.173, 15.001], [2.297, 1.624, 14.394], [6.377, 0.058, 19.432], [4.056, 4.983, 17.054], [3.537, 5.213, 19.762]]}, "structure_after_r2SCAN": {"cell_angstrom": [10.5, 10.5, 29.0], "elements": "O O O Si O O Si Si O O O O O O Si O O Si Si O O O Si O O Si Si Si Si O O O Si Si O O O O O O O O O Si O Si O O O O O O Si Si Si O Si O Si O Si O O Si O Si Si O O O O O O O Hf Hf O O O Hf O O O Hf O Hf Hf O O O O Hf O Hf O O Hf O Hf O Hf O O Hf O Hf O O O O O O Hf O O O O Hf Hf Hf O O O O O Hf O Hf O O O Hf Hf Hf O O Hf O Hf O O O O O Ag O O Ag O Ag O Ag Ag Ag O Be Be", "tags": "0101010001001100011110011111000000101000011100110011001110000000111100112121111221111222211111112111122221221222211122112221111212112112212211211111111111111", "positions_angstrom": [[1.491, 1.993, 9.039], [2.604, 3.681, 10.78], [9.067, 2.102, 5.533], [5.363, 10.324, 13.376], [9.126, 8.83, 7.691], [2.711, 5.832, 12.344], [10.117, 4.784, 8.415], [3.852, 3.66, 6.702], [1.049, 8.034, 7.757], [4.308, 9.238, 10.43], [8.272, 7.332, 5.69], [5.706, 0.946, 8.26], [7.565, 2.093, 9.982], [0.206, 10.154, 9.182], [5.2, 6.271, 7.316], [8.322, 10.027, 5.495], [3.523, 3.583, 8.262], [0.837, 0.861, 10.007], [2.185, 4.3, 12.227], [0.557, 4.372, 12.354], [8.757, 8.719, 11.859], [2.605, 4.09, 5.79], [10.39, 8.672, 8.693], [1.948, 0.154, 10.979], [9.023, 6.086, 11.826], [8.649, 2.013, 11.196], [7.652, 9.842, 11.561], [9.698, 4.64, 11.552], [1.323, 4.971, 6.164], [8.034, 4.657, 5.887], [4.728, 7.453, 6.311], [4.507, 6.543, 8.764], [7.152, 0.854, 9.011], [3.943, 8.838, 6.606], [2.57, 7.439, 10.354], [4.949, 4.838, 6.612], [10.074, 4.624, 9.982], [9.481, 3.463, 7.711], [6.614, 1.457, 5.814], [8.233, 0.871, 7.792], [0.058, 4.29, 5.425], [7.315, 10.038, 9.972], [2.774, 3.601, 13.527], [3.81, 7.952, 9.461], [1.112, 4.947, 7.792], [1.286, 8.006, 6.145], [10.171, 1.641, 10.798], [3.88, 1.499, 10.054], [4.82, 10.1, 6.18], [6.773, 6.34, 7.578], [8.656, 3.452, 11.921], [10.007, 7.655, 9.864], [9.26, 3.594, 6.094], [5.319, 1.043, 6.67], [2.909, 2.72, 9.508], [4.982, 9.298, 14.583], [3.594, 0.137, 10.94], [9.29, 6.03, 7.775], [9.034, 8.709, 6.066], [0.013, 8.662, 5.417], [8.076, 6.075, 6.694], [2.578, 8.879, 5.756], [1.52, 6.485, 5.667], [8.101, 0.973, 6.169], [6.35, 9.47, 12.402], [2.233, 7.326, 11.955], [9.717, 7.505, 11.439], [2.913, 8.342, 12.976], [3.565, 8.89, 8.185], [4.25, 2.17, 6.274], [4.105, 0.347, 12.469], [8.21, 0.769, 12.145], [7.691, 5.867, 23.048], [7.816, 8.017, 15.741], [4.979, 6.104, 23.148], [5.552, 9.534, 19.452], [1.654, 2.247, 17.334], [1.105, 2.366, 21.059], [5.194, 4.935, 18.764], [5.095, 2.201, 23.187], [9.003, 0.752, 23.19], [3.077, 5.647, 17.508], [7.923, 4.476, 19.739], [2.609, 0.399, 17.806], [9.288, 10.221, 16.144], [7.76, 7.794, 22.361], [2.197, 4.06, 21.578], [6.057, 7.817, 23.58], [0.776, 3.984, 23.167], [5.823, 6.384, 16.83], [1.852, 10.784, 19.727], [9.727, 8.115, 16.593], [2.625, 10.621, 15.715], [2.492, 8.809, 14.89], [9.892, 0.894, 18.77], [3.834, 9.291, 18.341], [10.353, 9.574, 22.983], [3.082, 4.294, 19.84], [6.87, 6.068, 18.585], [9.12, 8.978, 18.404], [8.161, 10.741, 17.779], [8.819, 8.552, 23.754], [9.106, 6.677, 21.216], [9.969, 5.604, 22.741], [6.486, 2.45, 21.754], [9.363, 2.818, 19.098], [3.509, 2.61, 22.105], [5.689, 5.891, 21.333], [8.135, 2.317, 17.605], [3.125, 5.516, 22.584], [3.774, 0.493, 23.347], [9.278, 9.507, 21.272], [7.181, 4.372, 21.599], [8.703, 6.416, 17.923], [4.239, 10.085, 20.991], [0.658, 8.218, 15.172], [11.052, 7.264, 23.227], [4.968, 9.43, 22.817], [5.936, 8.292, 16.098], [2.999, 3.53, 17.968], [5.426, 4.151, 23.662], [6.287, 0.511, 23.307], [8.814, 3.791, 22.646], [4.386, 3.904, 16.489], [3.365, 6.907, 19.97], [10.671, 9.636, 19.561], [6.339, 7.749, 19.302], [10.18, 2.296, 22.524], [6.33, 9.758, 17.391], [1.001, 0.846, 23.134], [3.485, 7.794, 16.209], [10.213, 6.154, 19.296], [7.623, 0.611, 21.681], [2.522, 7.551, 18.162], [1.208, 9.313, 17.735], [3.672, 7.844, 23.043], [2.482, 0.714, 21.614], [3.974, 1.795, 18.431], [2.088, 7.321, 21.836], [6.593, 9.265, 21.414], [8.942, 2.02, 20.887], [0.824, 5.58, 21.156], [1.63, 9.29, 21.95], [0.637, 6.83, 17.61], [10.707, 1.368, 15.909], [0.642, 7.524, 12.158], [6.106, 1.159, 13.91], [6.024, 2.534, 18.07], [0.973, 7.772, 19.92], [7.95, 0.518, 14.764], [10.66, 4.269, 18.871], [5.304, 2.546, 15.234], [2.789, 5.274, 15.153], [2.639, 1.801, 14.486], [7.049, 0.444, 19.596], [4.67, 5.331, 17.209], [4.1, 5.528, 19.769]]}, "run_times": ["melt and quench of 2 cells with the learned potential PET-MAD, 64 runs (157 atoms): 2,013 to 5,368 s each on 4 vCPUs (AMD EPYC, Intel Xeon).", "r²SCAN relaxation, 124 runs (157 atoms): 107 to 749 s each on 16 vCPUs (AMD EPYC, Intel Xeon).", "HSE06 single point, 4 runs (157 atoms): 592 to 692 s each on 16 vCPUs (AMD EPYC)."]}